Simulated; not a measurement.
{"formula": "Sr2Ag3Al4Sn", "space_group": "P-4m2", "property": "relaxed structure and formation energy", "method": {"name": "r²SCAN", "program": "dft", "known_error": "On alloys and other crystals with few anions or none in our tests, it missed measured formation enthalpies by 0.05 eV per atom and volumes by 1.5% on average. Its competing phases and elements may have used any of our builds. Put on one zero, their energies agreed within 0.13 meV per atom in nine of ten, but about one magnetic run in fifty ended in another state."}, "notes": ["A learned potential took the relaxation's first steps, and DFT finished it. No distortion of lower symmetry was looked for, except any that an order of spins or orbitals brings, so the crystal may be unstable against one.", "The values with spin–orbit coupling rest on a further run, with no atom moved. All the others leave it out.", "The hull is built from a list of measured and predicted phases of these elements, in the same method. Most of those were relaxed by a learned potential and then loosely by DFT, which in a few left the potential's cell as it was.", "In our tests the cohesive energies of 22 transition metals missed by 0.4 eV per atom on average, and a compound carries its elements' errors in proportion.", "The states at the Fermi level are averaged over about 0.1 eV.", "A label such as Ag1 counts that element's sites, in the structure's order.", "The formation energy is relative to fcc Sr (ferromagnetic in r²SCAN, unlike the real metal; the moments lower that metal by about 8 meV per Sr atom), fcc Ag, fcc Al and grey Sn.", "Our list of phases has no other structure of this formula, so none was compared.", "r²SCAN puts grey tin, the reference for Sn, about 0.1 eV per atom too far below white tin, the metal (against the real difference in Mehl et al., arXiv:2010.07168). So a metal's formation energy can be about 0.1 eV too high for each Sn atom, as our fit to measured intermetallics also finds, with a wide scatter. That changes its energy above the hull only where elemental Sn is a competing phase."], "values": {"formation_energy_eV_per_atom": -0.29, "energy_above_hull_meV_per_atom": 69, "cohesive_energy_eV_per_atom": 3.27, "band_gap_eV": 0.0, "states_at_fermi_level_per_eV_per_atom": 0.38, "unenhanced_sommerfeld_coefficient_mJ_per_K2_per_mol_of_atoms": 0.9, "density_g_per_cm3": 5.33, "volume_Å3_per_atom": 22.61, "magnetic_order": "none", "formation_energy_with_spin_orbit_eV_per_atom": -0.292, "band_gap_with_spin_orbit_eV": 0.0, "states_at_fermi_level_with_spin_orbit_per_eV_per_atom": 0.38, "dimensions_of_bonding": 3, "is_polar": false, "nearest_neighbours_Å": {"Ag–Al": 2.58, "Al–Sn": 2.77, "Sr–Al": 3.4}, "neighbours": {"Sr": "8 Al (4 at 3.40 and 4 at 3.55 Å), 6 Ag (4 at 3.42 and 2 at 3.67 Å) and 2 Sn at 3.67 Å", "Ag1": "4 Al at 2.77 Å, 4 Sn at 3.16 Å and 4 Sr at 3.67 Å [distorted cuboctahedron]", "Ag2": "5 Al (1 at 2.58 and 4 at 2.66 Å) and 4 Sr at 3.42 Å", "Al1 and Al2": "4 Ag at 2.66 Å, 4 Al at 3.16 Å and 4 Sr at 3.55 Å [distorted cuboctahedron]", "Al3": "3 Ag (1 at 2.58 and 2 at 2.77 Å), 2 Sn at 2.77 Å and 4 Sr at 3.40 Å", "Sn": "4 Al at 2.77 Å, 4 Ag at 3.16 Å and 4 Sr at 3.67 Å [distorted cuboctahedron]"}, "lowest_mixture_of_other_formulas": [{"formula": "SrAg2Al3", "space_group": "P6/mmm", "share_of_atoms": 0.8, "formation_energy_eV_per_atom": -0.302, "structure_is_from": "Alexandria"}, {"formula": "SrSn2", "space_group": "P6_3mc", "share_of_atoms": 0.1, "formation_energy_eV_per_atom": -0.604, "structure_is_by_analogy": true}, {"formula": "SrAgSn", "space_group": "Imm2", "share_of_atoms": 0.1, "formation_energy_eV_per_atom": -0.578, "structure_is_by_analogy": true}], "energy_above_that_mixture_meV_per_atom": 69}, "structure": {"cell": {"a": 4.465, "c": 11.343}, "sites": [["Sr", "2g", 0, 0.5, 0.2567], ["Ag", "1a", 0, 0, 0], ["Ag", "2g", 0, 0.5, 0.6276], ["Al", "1c", 0.5, 0.5, 0.5], ["Al", "1d", 0, 0, 0.5], ["Al", "2g", 0, 0.5, 0.8553], ["Sn", "1b", 0.5, 0.5, 0]], "relaxed_in": "r²SCAN", "before_relaxation": {"source": "a calculated one from the Alexandria database", "space_group": "P-4m2", "cell": {"a": 4.475, "c": 11.479}, "sites": [["Sr", "2g", 0, 0.5, 0.2564], ["Ag", "1a", 0, 0, 0], ["Ag", "2g", 0, 0.5, 0.6282], ["Al", "1c", 0.5, 0.5, 0.5], ["Al", "1d", 0, 0, 0.5], ["Al", "2g", 0, 0.5, 0.8544], ["Sn", "1b", 0.5, 0.5, 0]]}}, "notes_on_the_results": {"notes": ["No lower state came from starting with parallel or opposed spins."]}, "run_times": {"relaxation_and_ground_state": ["The learned potential PET-MAD, first guess at the structure, which DFT may not use (10 atoms): 16 s on 4 vCPUs (AMD EPYC).", "r²SCAN single point, 11 runs: from 11 s (10 atoms, 144 k-points, light settings) to 45 s (20 atoms, 72 k-points, spin-polarised, light settings) on 4 vCPUs (AMD EPYC), summing to 4.2 min.", "r²SCAN single point (20 atoms, 72 k-points, spin-polarised, light settings): 24 s on 16 vCPUs (AMD EPYC).", "r²SCAN relaxation (10 atoms, 196 k-points, 5 steps): 13 s on 16 vCPUs (AMD EPYC).", "r²SCAN single point with band energies (10 atoms, 196 k-points, bands at 121 k-points): 13 s on 16 vCPUs (AMD EPYC).", "r²SCAN single point with density of states (10 atoms, 147 k-points, 1,176-point k-mesh for the density of states): 14 s on 16 vCPUs (AMD EPYC).", "r²SCAN+SOC single point with density of states (10 atoms, 147 k-points, 1,176-point k-mesh for the density of states): 34 s on 16 vCPUs (AMD EPYC).", "Together these used 44 vCPU-minutes."]}}